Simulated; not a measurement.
{"formula": "ZnGaAsS", "space_group": "R3m", "property": "point defect", "of": {"defect": "F on S's site"}, "method": {"name": "HSE06 supercell at one k-point, with the atoms held where r²SCAN left them after a search in PBEsol, and corrected for its size", "program": "VASP 6.6.1, with our DFT code for the band gap and the permittivities, and pydefect 0.10.1 for the correction"}, "notes": ["Charges from +1 to −3 were calculated, in a supercell of 48 atoms whose images lie 10.4 Å apart. There, at one mean-value k-point, away from Γ, VASP relaxed 22 defect structures with PBEsol, and then, with r²SCAN, the best at each charge that the defect held. A relaxation stops, often at its first step in the second functional, once it is predicted to gain under 4 meV more in the first or 8 meV in the second, and that gain is counted. One that runs out of steps may have up to 50 meV left. The size correction (after Kumagai and Oba) uses a static permittivity of 10.7 to 11.1 by axis.", "Only the nearest neighbours are listed, so longer bonds may be left out.", "The remaining notes are on the crystal's structure and ground state.", "The gap in r²SCAN is typically 20 to 30% too narrow, by our tests."], "values": {"host_band_gap_eV": 1.92, "stable_charges": [1, -1], "transition_levels": [{"charges": "+1/-1", "above_valence_band_eV": 1.22, "below_conduction_band_eV": 0.7}]}, "structure": {"cell": {"a": 3.922, "c": 19.163}, "sites": [["Zn", "3a", 0, 0, 0], ["Ga", "3a", 0, 0, 0.4974], ["As", "3a", 0, 0, 0.8732], ["S", "3a", 0, 0, 0.3748]], "relaxed_in": "r²SCAN", "starting_structure": "a calculated one, made by putting other elements into a structure from the Materials Project or the Crystallography Open Database and relaxing it with the learned potential PET-OMat"}, "ground_state": {"method": "r²SCAN", "program": "our DFT code", "energy_above_hull_meV_per_atom": 40, "magnetic_order": "none"}, "notes_on_the_results": {"notes": ["VASP then ran HSE06 on four of the defect's structures and on the perfect cell, with the atoms held. Those are the states that were stable in r²SCAN or might become so, and the hybrid hasn't tested any other charge. The valence-band top is the perfect cell's highest level, moved by r²SCAN's step from its k-point to the true top, and the gap of 1.9 eV is HSE06's by our DFT code.", "As the Fermi level rises through the gap, the defect's charge goes from +1 to −1. (+1/−1) lies 1.22 eV above the valence-band top and 0.70 eV below the conduction-band bottom. It takes more than one electron at once (negative U), and there the charge 0 lies 0.45 eV higher.", "Counting from the valence-band top, the study from r²SCAN's energies, in the same gap, has (+1/−1) at 1.08 eV.", "At a charge of +1, it has 1 Ga at 2.04 Å and 2 Zn at 2.34 to 2.38 Å, where S had 1 Ga at 2.35 Å and 3 Zn at 2.40 Å (of which 1 Zn is now 3.54 Å away), and lies 0.6 Å off the site. At a charge of −1, it has 2 Zn at 2.03 Å, where S had 1 Ga at 2.35 Å and 3 Zn at 2.40 Å (of which 1 Zn is now 3.09 Å away and 1 Ga is now 2.60 Å away), and lies 1.1 Å off the site, and one Ga atom has moved 0.8 Å towards the defect's site."], "on_the_method": {"known_error": "Twenty donors' levels were 0.13 eV from measured ones on average, but the eight deeper than 0.1 eV were 0.3 off and the worst 1.2."}}, "run_times": {"this_property": ["Our DFT code, r²SCAN single point (4 atoms, 108 k-points): 7 s on 4 vCPUs (Intel Xeon).", "Our DFT code, HSE06 single point with band energies (4 atoms, 196 k-points, bands at 1 k-point): 32 s on 16 vCPUs (AMD EPYC).", "Our DFT code, r²SCAN single point with band energies (4 atoms, 256 k-points, bands at 4 k-points): 6 s on 4 vCPUs (AMD EPYC).", "Our DFT code, r²SCAN DFPT Γ-point phonons, permittivity and Born charges with their ground state (4 atoms, 256 k-points, 864-point k-mesh for the density and further k-points of its own for the field's response): 91 s on 4 vCPUs (AMD EPYC).", "pydefect, finite-size charge corrections, 30 runs: 2 to 4 s each on 4 vCPUs, summing to 73 s.", "Its runs, timed or not, include those on the perfect crystal, and the semilocal search for the defect's structures."]}}